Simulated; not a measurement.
{"formula": "Ba3MgSb2O9", "space_group": "P6_3/mmc", "property": "point defect", "of": {"defect": "O vacancy", "site": ["O", "6h", 0.5185, 0.037, 0.25]}, "method": {"name": "DD-RSH-CAM supercell at one k-point, with the atoms held where r²SCAN left them after a search in PBEsol, and corrected for its size", "program": "VASP 6.6.1, with our DFT code for the band gap and the permittivities, and pydefect 0.10.1 for the correction", "known_error": "Seven anion vacancies' levels were 0.2 eV from measured ones on average."}, "notes": ["Charges from +2 to −2 were calculated, in a supercell of 90 atoms whose images lie 10.1 Å apart. There, at one mean-value k-point, away from Γ, VASP relaxed twelve defect structures with PBEsol, and then, with r²SCAN, the best at each charge that the defect held. A relaxation stops, often at its first step in the second functional, once it is predicted to gain under 4 meV more in the first or 8 meV in the second, and that gain is counted. One that runs out of steps may have up to 50 meV left. The size correction (after Kumagai and Oba) uses a static permittivity of 16 to 20 by axis. Of two sites it is on the one that is lowest at a charge of +2, by 0.20 eV in PBEsol. Its other charges were started only there, and on another site its levels may differ.", "In our tests on nine oxides of Zn, Cd or main-group metals, DD-RSH-CAM's gap was always wider than the measured one, by 0.7 eV on average. So this gap may be too wide, and levels may lie nearer one edge or both than is given.", "The remaining notes are on the crystal's structure and ground state.", "The gap in r²SCAN is typically 20 to 30% too narrow, by our tests."], "caution": "Some of these results are doubtful; see the notes after them.", "values": {"host_band_gap_eV": 6.45, "stable_charges": [2, 0, -2], "further_charges_may_be_stable": true, "transition_levels": [{"charges": "+2/0", "above_valence_band_eV": 3.97, "below_conduction_band_eV": 2.48}, {"charges": "0/-2", "above_valence_band_eV": 5.29, "below_conduction_band_eV": 1.16}]}, "structure": {"cell": {"a": 5.859, "c": 14.459}, "sites": [["Ba", "2b", 0, 0, 0.25], ["Ba", "4f", "1/3", "2/3", 0.0891], ["Mg", "2a", 0, 0, 0], ["Sb", "4f", "1/3", "2/3", 0.6512], ["O", "6h", 0.5185, 0.037, 0.25], ["O", "12k", 0.1692, 0.3384, 0.5837]], "relaxed_in": "r²SCAN", "starting_structure": "a measured one from the Crystallography Open Database"}, "ground_state": {"method": "r²SCAN", "program": "our DFT code", "energy_above_hull_meV_per_atom": 0, "magnetic_order": "none"}, "notes_on_the_results": {"notes": ["VASP then ran DD-RSH-CAM on five of the defect's structures and on the perfect cell, with the atoms held. Those are the states that were stable in r²SCAN or might become so, and the hybrid hasn't tested any other charge. The valence-band top is the perfect cell's highest level, moved by r²SCAN's step from its k-point to the true top, and the gap of 6.5 eV is DD-RSH-CAM's by our DFT code. These values leave out spin–orbit coupling, which hardly changes the ground state's gap. DD-RSH-CAM's share of exact exchange falls from 100% at short range to 27% at long range, which is the inverse of the crystal's electronic permittivity, and is half way between at 0.3 Å.", "As the Fermi level rises through the gap, the defect's charge goes from +2 to 0, then −2. (+2/0) lies 3.97 eV above the valence-band top and 2.48 eV below the conduction-band bottom. It takes more than one electron at once, but there the charge +1 lies 0.07 eV higher, so near that a negative U isn't shown. (0/−2) lies 5.29 eV above the valence-band top and 1.16 eV below the conduction-band bottom. It takes more than one electron at once, but there the charge −1 lies 0.04 eV higher, so near that a negative U isn't shown.", "Counting from the valence-band top, the study from r²SCAN's energies, in HSE06's gap of 4.8 eV, has (+2/+1) at 2.56 eV; (+1/0) at 2.63 eV; (0/−1) at 4.05 eV; (−1/−2) at 4.13 eV. That puts (+2/+1) 2.26 eV, (+1/0) 2.19 eV, (0/−1) 0.77 eV and (−1/−2) 0.69 eV below HSE06's conduction-band bottom.", "At a charge of +2, its 2 nearest Sb (at first 2.07 Å away) move about 0.15 Å outwards. At a charge of 0, its 2 nearest Sb (at first 2.07 Å away) move about 0.05 Å inwards. At a charge of −2, its 2 nearest Sb (at first 2.07 Å away) move about 0.05 Å inwards.", "At a charge of −1, DD-RSH-CAM leaves a force of 1.0 eV/Å, net of any in the perfect cell, on an atom of a localised state that misses being stable by 0.04 eV, so that state might gain up to some tenths of an eV by relaxing."]}, "run_times": {"this_property": ["Our DFT code, r²SCAN DFPT permittivity and Born charges with their ground state (30 atoms, 32 k-points, further k-points of its own for the field's response): 28 s on 16 vCPUs (AMD EPYC).", "Our DFT code, RPA@r²SCAN dielectric matrix at one q-point with its ground state (30 atoms, 4 k-points, 1,793 empty bands, 150 eV screening cutoff): 85 s on 16 vCPUs (AMD EPYC).", "Our DFT code, DD-RSH-CAM single point (30 atoms, 32 k-points): 2.3 min on 16 vCPUs (AMD EPYC).", "Our DFT code, DD-RSH-CAM's screened stand-in single point with band energies (30 atoms, 32 k-points, bands at 1 k-point): 2.7 min on 16 vCPUs (AMD EPYC).", "Our DFT code, HSE06 single point with band energies (30 atoms, 32 k-points, bands at 1 k-point): 1.9 min on 16 vCPUs (AMD EPYC).", "Our DFT code, r²SCAN single point with band energies (30 atoms, 50 k-points, bands at 4 k-points): 24 s on 4 vCPUs (AMD EPYC).", "Our DFT code, r²SCAN DFPT Γ-point phonons, permittivity and Born charges with their ground state (30 atoms, 32 k-points, further k-points of its own for the field's response): 2.5 min on 16 vCPUs (Intel Xeon).", "pydefect, finite-size charge corrections, 18 runs: 2 to 3 s each on 4 vCPUs, summing to 47 s.", "Its runs, timed or not, include those on the perfect crystal, and the semilocal search for the defect's structures."]}}